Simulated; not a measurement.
{"formula": "Ag2SiS3", "space_group": "Cmc2_1", "property": "phonon spectrum", "method": {"name": "harmonic phonons by finite displacements in r²SCAN", "program": "The DFT code for the forces and phonopy 4.13 for the interpolation, with our own scripts for the force constants and sums", "known_error": "In our tests of r²SCAN on insulators without moments, the highest optical frequency at Γ, without any longitudinal shift, was typically 1.3% from the measured one (91 crystals) and the entropy at 298 K 1.2% (62), with nine in ten within about 6 and 4%, but one soft polar mode was 30% too low."}, "notes": ["The force constants are from frozen waves at 6 distinct wavevectors, on a superlattice that is at least 12 Å across.", "The LO–TO splitting is from Born charges and ε∞ found by perturbation theory with r²SCAN.", "The optical frequencies at Γ are without the shift of the longitudinal modes.", "The sums over the modes are given whether or not the crystal survives to each temperature, and leave out anharmonicity and thermal expansion.", "An instability between the calculated wavevectors could be missed, as could a weak one to a uniform strain.", "The Debye temperature is that of a Debye spectrum with the same mean frequency, and can lie far from the usual one, which rests on the sound waves.", "The dispersion's lines are in the reciprocal axes of the conventional cell, and run from Γ up to the wave that doubles the primitive cell. A point with * is interpolated, which is least sure for the lowest branches, and can make a real mode imaginary. At ζ = 0 the longitudinal modes have their shift for that direction.", "Wavevectors q are in the reciprocal axes of the conventional cell.", "The remaining notes are on the crystal's structure and ground state.", "r²SCAN puts Cu's and Ag's filled d levels too high, so such a compound's gap is typically 0.6 to 1.1 eV too narrow, and can close."], "caution": "Some of these results are doubtful; see the notes after them.", "values": {"has_imaginary_modes": null, "highest_frequency_cm-1": 604, "optical_frequencies_at_gamma_cm-1": [24, 33, 40, 44, 48, 49, 60, 60, 82, 94, 118, 139, 145, 173, 181, 191, 225, 231, 231, 239, 246, 254, 259, 276, 280, 326, 373, 405, 433, 485, 513, 567, 570], "highest_longitudinal_frequency_at_gamma_cm-1": 602, "frequencies_at_zone_boundary_cm-1": {"q = (1/2, 1/2, 0)": [11, 22, 26, 29, 41, 42, 46, 49, 59, 61, 66, 84, 125, 131, 145, 160, 174, 174, 190, 199, 226, 232, 247, 251, 255, 264, 266, 277, 326, 371, 404, 430, 511, 515, 570, 590], "q = (1/2, 1/2, 1/2)": [17, 17, 32, 32, 37, 37, 52, 52, 66, 66, 71, 71, 141, 141, 165, 165, 175, 175, 197, 197, 228, 228, 245, 245, 249, 249, 263, 263, 364, 364, 420, 420, 513, 513, 577, 577], "q = (0, 0, 1/2)": [23, 23, 32, 32, 37, 37, 43, 43, 68, 68, 69, 69, 127, 127, 155, 155, 172, 172, 197, 197, 233, 233, 245, 245, 253, 253, 266, 266, 368, 368, 431, 431, 509, 509, 569, 569], "q = (1, 0, 0)": [26, 32, 35, 36, 37, 44, 44, 48, 51, 71, 72, 72, 129, 131, 145, 151, 172, 175, 205, 209, 210, 231, 249, 253, 255, 260, 270, 274, 323, 370, 405, 428, 500, 516, 567, 604], "q = (1, 0, 1/2)": [27, 27, 37, 37, 43, 43, 44, 44, 61, 61, 77, 77, 145, 145, 163, 163, 168, 168, 200, 200, 229, 229, 244, 244, 248, 248, 266, 266, 363, 363, 421, 421, 510, 510, 584, 584]}, "dispersion_cm-1": {"(ζ, 0, 0)": {"ζ = 0": [0, 0, 0, 24, 33, 40, 44, 48, 49, 60, 61, 82, 108, 118, 139, 145, 173, 182, 191, 225, 231, 232, 239, 246, 254, 263, 276, 280, 326, 373, 405, 433, 485, 513, 570, 602], "ζ = 1/2*": [23, 25, 27, 36, 39, 41, 42, 47, 50, 62, 63, 79, 118, 123, 142, 157, 166, 177, 198, 215, 220, 233, 246, 249, 258, 259, 274, 277, 325, 372, 405, 431, 492, 514, 569, 603], "ζ = 1": [26, 32, 35, 36, 37, 44, 44, 48, 51, 71, 72, 72, 129, 131, 145, 151, 172, 175, 205, 209, 210, 231, 249, 253, 255, 260, 270, 274, 323, 370, 405, 428, 500, 516, 567, 604]}, "(0, ζ, 0)": {"ζ = 0": [0, 0, 0, 24, 33, 40, 44, 48, 49, 60, 62, 82, 94, 118, 145, 145, 173, 181, 191, 225, 231, 231, 239, 246, 259, 259, 276, 281, 326, 375, 405, 433, 513, 522, 567, 570], "ζ = 1/2*": [13, 20, 22, 34, 40, 42, 46, 50, 61, 62, 67, 84, 120, 130, 145, 158, 170, 181, 190, 201, 220, 236, 247, 252, 254, 263, 267, 277, 326, 371, 404, 430, 513, 517, 564, 592], "ζ = 1": [26, 32, 35, 36, 37, 44, 44, 48, 51, 71, 72, 72, 129, 131, 145, 151, 172, 175, 205, 209, 210, 231, 249, 253, 255, 260, 270, 274, 323, 370, 405, 428, 500, 516, 567, 604]}, "(0, 0, ζ)": {"ζ = 0": [0, 0, 0, 24, 34, 40, 44, 48, 49, 60, 61, 82, 94, 122, 139, 145, 173, 181, 191, 225, 231, 231, 246, 250, 254, 259, 277, 280, 333, 373, 433, 442, 485, 517, 567, 570], "ζ = 1/4*": [20, 22, 22, 33, 39, 42, 43, 44, 56, 61, 64, 78, 106, 136, 141, 145, 171, 178, 188, 218, 232, 232, 245, 248, 256, 258, 268, 273, 347, 375, 430, 438, 494, 516, 568, 570], "ζ = 1/2": [23, 23, 32, 32, 37, 37, 43, 43, 68, 68, 69, 69, 127, 127, 155, 155, 172, 172, 197, 197, 233, 233, 245, 245, 253, 253, 266, 266, 368, 368, 431, 431, 509, 509, 569, 569]}}, "density_of_states": {"bin_width_cm-1": 40, "percent_of_modes": [15, 18, 1, 10, 9, 8, 17, 0, 2, 3, 6, 0, 6, 0, 5, 0]}, "mean_frequency_cm-1": 211, "mean_frequency_by_element_cm-1": {"Ag": 63, "Si": 369, "S": 257}, "debye_temperature_of_the_mean_frequency_K": 405, "widest_gap_cm-1": 43, "branch_groups": [{"branches": 12, "range_cm-1": [0, 85], "kinetic_energy_percent": {"Ag": 87, "S": 11}}, {"branches": 16, "range_cm-1": [94, 281], "kinetic_energy_percent": {"S": 77, "Si": 13}}, {"branches": 2, "range_cm-1": [323, 375], "kinetic_energy_percent": {"S": 79, "Si": 21}}, {"branches": 2, "range_cm-1": [404, 442], "kinetic_energy_percent": {"S": 60, "Si": 40}}, {"branches": 2, "range_cm-1": [485, 522], "kinetic_energy_percent": {"Si": 58, "S": 42}}, {"branches": 2, "range_cm-1": [563, 604], "kinetic_energy_percent": {"Si": 63, "S": 37}}], "zero_point_energy_meV_per_atom": 39.2, "vibrational_free_energy_meV_per_atom": {"50 K": 38, "100 K": 31, "200 K": 9, "298 K": -23, "600 K": -163, "1000 K": -407}, "vibrational_entropy_J_per_K_mol_atoms": {"50 K": 7.8, "100 K": 15.5, "200 K": 27.3, "298 K": 35.7, "600 K": 52.0, "1000 K": 64.5}, "isochoric_heat_capacity_J_per_K_mol_atoms": {"50 K": 8.5, "100 K": 14.0, "200 K": 19.8, "298 K": 22.1, "600 K": 24.1, "1000 K": 24.6}, "isochoric_specific_heat_at_298_K_J_per_g_K": 0.391, "mean_on_site_force_constant_N_per_m": {"Ag": 43, "Si": 275, "S": 155}, "rms_displacement_along_one_axis_at_298_K_Å": null, "rms_displacement_along_one_axis_at_0_K_Å": null, "rms_displacement_by_axis_at_298_K_Å": null}, "structure": {"cell": {"a": 11.546, "b": 7.055, "c": 6.28}, "sites": [["Ag", "8b", 0.1482, 0.1353, 0], ["Si", "4a", 0, 0.3463, 0.472], ["S", "4a", 0, 0.3707, 0.8288], ["S", "8b", 0.1537, 0.2077, 0.3953]], "relaxed_in": "r²SCAN", "starting_structure": "a calculated one from the Open Quantum Materials Database"}, "ground_state": {"method": "r²SCAN", "program": "dft", "energy_above_hull_meV_per_atom": 12, "magnetic_order": "none"}, "notes_on_the_results": {"notes": ["The zone's boundary is listed only where a wave doubles the cell. The softest mode there has 84% of its kinetic energy on Ag and 16% on S. Ag moves furthest.", "A mode at Γ or on the zone's boundary is too soft, beside the calculation's noise, to be sure of its frequency or that it's real, so the displacements are unsettled and may be far off, and the sums at 50 to 200 K are less sure than the rest.", "The remaining notes are on the crystal's structure and ground state.", "Another structure of this formula, one from the Materials Project in space group P2_1/c, lies 9 meV per atom below the crystal."]}, "run_times": {"this_property": ["r²SCAN single point (12 atoms, 128 k-points): 25 s on 4 vCPUs (AMD EPYC).", "r²SCAN single point, 89 runs: from 11 s (12 atoms, 128 k-points) to 37 s (24 atoms, 64 k-points) on 16 vCPUs (AMD EPYC), summing to 33 min.", "r²SCAN DFPT permittivity and Born charges with their ground state (12 atoms, 72 k-points, further k-points of its own for the field's response): 30 s on 16 vCPUs (AMD EPYC).", "phonopy, phonon spectrum and thermal properties from given force constants (12 atoms): 4 s on 4 vCPUs (AMD EPYC).", "phonopy, phonon density of states from given force constants (12 atoms): 3 s on 4 vCPUs (AMD EPYC).", "phonopy, phonon dispersion from given force constants (12 atoms): 2 s on 4 vCPUs (AMD EPYC).", "Together these used 8.9 vCPU-hours."]}}